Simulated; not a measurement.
{"formula": "Ba4Nb2TeO12", "space_group": "R3m", "property": "point defect", "of": {"defect": "La on Ba's site", "site": ["Ba", "3a", 0, 0, 0]}, "method": {"name": "HSE06 supercell at one k-point, with the atoms held where r²SCAN left them after a search in PBEsol, and corrected for its size", "program": "VASP 6.6.1, with our DFT code for the band gap and the permittivities, and pydefect 0.10.1 for the correction"}, "notes": ["Where La has a partly filled d or f shell, its levels are less sure, since its structures and spins come from semilocal functionals, and a hybrid too can misplace such a shell.", "This La has its usual valence at a charge of +1, so at −1 the last electrons may be trapped on the host's atoms beside it. Only the nearest neighbours are listed, so longer bonds may be left out.", "In such a compound of Nb, HSE06's gap may be too wide as well as too narrow, and the levels' depths err with it.", "The remaining notes are on the crystal's structure and ground state.", "In a wide-gap oxide of Ti, V, Nb, Ta, Mo or W, the gap in r²SCAN is typically 0 to 15% below the measured edge of absorption, by our tests."], "caution": "Some of these results are doubtful; see the notes after them.", "values": {"host_band_gap_eV": 4.43, "stable_charges": null, "transition_levels": [{"charges": "+1/-1", "above_valence_band_eV": null, "below_conduction_band_eV": null}]}, "structure": {"cell": {"a": 5.793, "c": 28.393}, "sites": [["Ba", "3a", 0, 0, 0], ["Ba", "3a", 0, 0, 0.1478], ["Ba", "3a", 0, 0, 0.4228], ["Ba", "3a", 0, 0, 0.576], ["Nb", "3a", 0, 0, 0.2854], ["Nb", "3a", 0, 0, 0.8642], ["Te", "3a", 0, 0, 0.7063], ["O", "9b", 0.161, 0.839, 0.7402], ["O", "9b", 0.1695, 0.8305, 0.5023], ["O", "9b", 0.1711, 0.8289, 0.9172], ["O", "9b", 0.1721, 0.8279, 0.3299]], "relaxed_in": "r²SCAN", "starting_structure": "a guess, made by putting other elements into another crystal's structure, and relaxing or resizing it with learned potentials"}, "ground_state": {"method": "r²SCAN", "program": "our DFT code", "energy_above_hull_meV_per_atom": 1, "magnetic_order": "none"}, "notes_on_the_results": {"notes": ["Charges from +1 to −1 were calculated, in a supercell of 57 atoms whose images lie 10.0 Å apart. There, at one mean-value k-point, away from Γ, VASP relaxed 13 defect structures with PBEsol, and then, with r²SCAN, the best at each charge that the defect held. A relaxation stops, often at its first step in the second functional, once it is predicted to gain under 4 meV more in the first or 8 meV in the second, and that gain is counted. One that runs out of steps may have up to 50 meV left. The size correction (after Kumagai and Oba) uses a static permittivity of 17 to 35 by axis. Of three sites it is on the one that is lowest at a charge of +1, by 0.19 and 0.77 eV in PBEsol. Its other charges were started only there, and on another site its levels may differ. Of the four sites that Ba has, only three were calculated.", "VASP then ran HSE06 on three of the defect's structures and on the perfect cell, with the atoms held. Those are the states that were stable in r²SCAN or might become so, with any other spin that lay lowest in PBEsol but that neither of the two could hold, and the hybrid hasn't tested any other charge. The valence-band top is the perfect cell's highest level, moved by r²SCAN's step from its k-point to the true top, and the gap of 4.4 eV is HSE06's by our DFT code. These values leave out spin–orbit coupling, which narrows the ground state's gap by 0.02 eV.", "The study in r²SCAN has these doubts. At a charge of −1, but for the move of the conduction-band bottom to HSE06's, electrons are bound hardly more deeply than in the perfect crystal, if at all, and may lie on the host. So that charge isn't counted. Whether a charge more negative than +1 is stable isn't known, since that turns on an energy that this method can't give. The hybrid ran only on its structures, so a level beside a charge of −1 isn't settled here either.", "As the Fermi level rises through the gap, the defect's charge seems to go from +1 to −1. (+1/−1) isn't settled, and came out 2.69 eV above the valence-band top and 1.74 eV below the conduction-band bottom. It takes more than one electron at once (negative U), and there the charge 0 lies 0.59 eV higher.", "Counting from the valence-band top, the study from r²SCAN's energies, in the same gap, has (+1/−1) at 2.84 eV. Not all of that study's levels are settled.", "At a charge of +1, it has 12 O at 2.49 to 2.93 Å, where Ba had 12 O at 2.71 to 2.91 Å. At a charge of −1, it has 11 O at 2.46 to 3.09 Å, where Ba had 12 O at 2.71 to 2.91 Å (of which 1 O is now 3.26 Å away)."], "on_the_method": {"known_error": "Twenty donors' levels were 0.13 eV from measured ones on average, but the eight deeper than 0.1 eV were 0.3 off and the worst 1.2."}}, "run_times": {"this_property": ["Our DFT code, r²SCAN single point (19 atoms, 32 k-points): 12 s on 4 vCPUs (AMD EPYC).", "Our DFT code, HSE06 single point with band energies (19 atoms, 25 k-points, bands at 3 k-points): 44 s on 16 vCPUs (AMD EPYC).", "Our DFT code, r²SCAN single point with band energies (19 atoms, 64 k-points, bands at 4 k-points): 14 s on 4 vCPUs (AMD EPYC).", "Our DFT code, r²SCAN DFPT Γ-point phonons, permittivity and Born charges with their ground state (19 atoms, 32 k-points, further k-points of its own for the field's response): 43 s on 16 vCPUs (AMD EPYC).", "pydefect, finite-size charge corrections, 14 runs: 2 s each on 4 vCPUs, summing to 28 s.", "Its runs, timed or not, include those on the perfect crystal, and the semilocal search for the defect's structures."]}}